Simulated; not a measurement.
{"series": "Capture at the (+3/+2) level of O_C in 4H-SiC, alone and with a neighbouring defect", "what_changes": "the neighbour", "about": "These values are gathered from the members' own records, and the series may have further members that aren't given here. A pair of members is compared in the methods that have both. The methods disagree on it if two put it in opposite orders, each by more than any stated margin, and it's otherwise too close to tell if one is within that margin. Signs are counted likewise. A percentage is null where the mean size is within the margin. Agreement between methods doesn't show that they're right.", "quantities": [{"quantity": "the level above the valence band, in eV", "methods_and_checks": ["DFT, in supercells of 120 to 224 sites, with the screened hybrid HSE06, r²SCAN with 1/ε∞ of exact exchange (DD-r²SCAN), the middle-range hybrid HISS and plain r²SCAN. Each has its own band edges and its own curves, along the line between the two charges' minima. A small v is a vacancy. HSE06's levels passed their lab check, missing 55 measured ones, mostly in Si, Ge and GaN, by 0.13 eV on average (10% of the gap), while HISS's and r²SCAN's failed it. HSE06's differences within a host missed by 0.14 eV, nearly their own mean size, its only three in oxides were about 0.4 eV too shallow, and no gate oxide or silicon nitride was checked."], "members": [{"member": "O_C–v_C", "note": "It lies on the hexagonal site of C and the quasi-cubic site of C. +3 is never the stable charge. Its own record has further notes. It's outside the gap in r²SCAN.", "DD-r²SCAN": 0.44, "HISS": 0.56, "r²SCAN": -0.06}, {"member": "O_C–H_i", "note": "It lies on the hexagonal site of C. +2 is never the stable charge. Its own record has further notes.", "DD-r²SCAN": 1.5, "HISS": 1.74, "r²SCAN": 0.99}, {"member": "N_C–O_C", "note": "It lies on the hexagonal site of C and the hexagonal site of C. Its own record has further notes.", "DD-r²SCAN": 1.73, "HISS": 1.94, "r²SCAN": 1.23}, {"member": "O_C–O_C", "note": "It lies on the hexagonal site of C and the hexagonal site of C. +3 is never the stable charge. Its own record has further notes. It's outside the gap in r²SCAN.", "DD-r²SCAN": 0.33, "HISS": 0.4, "r²SCAN": -0.14}, {"member": "O_C–P_C", "note": "It lies on the hexagonal site of C and the quasi-cubic site of C. +2 is never the stable charge. Its own record has further notes.", "DD-r²SCAN": 1.51, "HISS": 1.73, "r²SCAN": 1.01}, {"member": "O_C–P_Si", "note": "It lies on the hexagonal site of C and the quasi-cubic site of Si. Its own record has further notes. It's outside the gap in r²SCAN.", "HISS": 0.42, "r²SCAN": -0.09}, {"member": "O_C–S_C", "note": "It lies on the quasi-cubic site of C and the quasi-cubic site of C. +3 is never the stable charge. Its own record has further notes.", "DD-r²SCAN": 0.65, "HISS": 0.75}, {"member": "As_Si–O_C", "note": "It lies on the hexagonal site of C and the quasi-cubic site of Si. Its own record has further notes. It's outside the gap in r²SCAN."}]}, {"quantity": "the mean of the two charges' relaxation energies, in eV", "methods_and_checks": ["DFT, in supercells of 120 to 224 sites, with the screened hybrid HSE06, r²SCAN with 1/ε∞ of exact exchange (DD-r²SCAN), the middle-range hybrid HISS and plain r²SCAN. Each has its own band edges and its own curves, along the line between the two charges' minima. A small v is a vacancy. These missed their lab check: 20 in HSE06, mostly in GaN, were too large by 0.17 eV on average (53% of their mean), as an offset and not a factor, though changes within a host were good to 28%."], "members": [{"member": "O_C–v_C", "note": "It lies on the hexagonal site of C and the quasi-cubic site of C. +3 is never the stable charge. Its own record has further notes.", "DD-r²SCAN": 0.57, "HISS": 0.62, "r²SCAN": 0.52}, {"member": "O_C–H_i", "note": "It lies on the hexagonal site of C. +2 is never the stable charge. Its own record has further notes.", "DD-r²SCAN": 0.9, "HISS": 0.96, "r²SCAN": 0.81}, {"member": "N_C–O_C", "note": "It lies on the hexagonal site of C and the hexagonal site of C. Its own record has further notes.", "DD-r²SCAN": 0.88, "HISS": 0.94, "r²SCAN": 0.78}, {"member": "O_C–O_C", "note": "It lies on the hexagonal site of C and the hexagonal site of C. +3 is never the stable charge. Its own record has further notes.", "DD-r²SCAN": 0.96, "HISS": 1.04, "r²SCAN": 0.84}, {"member": "O_C–P_C", "note": "It lies on the hexagonal site of C and the quasi-cubic site of C. +2 is never the stable charge. Its own record has further notes.", "DD-r²SCAN": 0.61, "HISS": 0.66, "r²SCAN": 0.54}, {"member": "O_C–P_Si", "note": "It lies on the hexagonal site of C and the quasi-cubic site of Si. Its own record has further notes.", "DD-r²SCAN": 0.6, "HISS": 0.68, "r²SCAN": 0.52}, {"member": "O_C–S_C", "note": "It lies on the quasi-cubic site of C and the quasi-cubic site of C. +3 is never the stable charge. Its own record has further notes.", "DD-r²SCAN": 1.01, "HISS": 1.11, "r²SCAN": 0.91}, {"member": "As_Si–O_C", "note": "It lies on the hexagonal site of C and the quasi-cubic site of Si. Its own record has further notes.", "DD-r²SCAN": 0.69, "HISS": 0.82, "r²SCAN": 0.58}]}, {"quantity": "the classical barrier to capturing an electron, in eV, where the level is in the gap and the curves give one under 2.5", "methods_and_checks": ["DFT, in supercells of 120 to 224 sites, with the screened hybrid HSE06, r²SCAN with 1/ε∞ of exact exchange (DD-r²SCAN), the middle-range hybrid HISS and plain r²SCAN. Each has its own band edges and its own curves, along the line between the two charges' minima. A small v is a vacancy. These missed their lab check: half of 16 in HSE06 were 0.12 to 2.3 eV where the measured activation energy is under 0.09, so a high one doesn't show that the real capture is slow."], "members": [{"member": "O_C–v_C", "note": "It lies on the hexagonal site of C and the quasi-cubic site of C. +3 is never the stable charge. Its own record has further notes. HSE06's rests on an extended curve."}, {"member": "O_C–H_i", "note": "It lies on the hexagonal site of C. +2 is never the stable charge. Its own record has further notes. HSE06's is not found, as the level stops moving. In HSE06 the carrier moves to other atoms on the way to the conduction band, and the curves follow it."}, {"member": "N_C–O_C", "note": "It lies on the hexagonal site of C and the hexagonal site of C. Its own record has further notes. HSE06's is not found, as the level stops moving. In HSE06 the carrier moves to other atoms on the way to the conduction band, and the curves follow it."}, {"member": "O_C–O_C", "note": "It lies on the hexagonal site of C and the hexagonal site of C. +3 is never the stable charge. Its own record has further notes. HSE06's is not found, as too few points count."}, {"member": "O_C–P_C", "note": "It lies on the hexagonal site of C and the quasi-cubic site of C. +2 is never the stable charge. Its own record has further notes. HSE06's is not found, as the level stops moving."}, {"member": "O_C–P_Si", "note": "It lies on the hexagonal site of C and the quasi-cubic site of Si. Its own record has further notes. HSE06's is not found, as the level stops moving."}, {"member": "O_C–S_C", "note": "It lies on the quasi-cubic site of C and the quasi-cubic site of C. +3 is never the stable charge. Its own record has further notes. HSE06's is not found, as the level stops moving."}, {"member": "As_Si–O_C", "note": "It lies on the hexagonal site of C and the quasi-cubic site of Si. Its own record has further notes. HSE06's is 1.7 to over 2.5, by where the extension begins. HISS's rests on an extended curve. In HSE06 the range of the electron's barrier includes an extension from a point at which two orbitals seem to mix, which tends to be too high."}]}, {"quantity": "the classical barrier to capturing a hole, in eV, where the level is in the gap and the curves give one under 2.5", "methods_and_checks": ["DFT, in supercells of 120 to 224 sites, with the screened hybrid HSE06, r²SCAN with 1/ε∞ of exact exchange (DD-r²SCAN), the middle-range hybrid HISS and plain r²SCAN. Each has its own band edges and its own curves, along the line between the two charges' minima. A small v is a vacancy. These missed their lab check: half of 16 in HSE06 were 0.12 to 2.3 eV where the measured activation energy is under 0.09, so a high one doesn't show that the real capture is slow."], "members": [{"member": "O_C–v_C", "note": "It lies on the hexagonal site of C and the quasi-cubic site of C. +3 is never the stable charge. Its own record has further notes.", "DD-r²SCAN": 0.01, "HISS": 0.0}, {"member": "O_C–H_i", "note": "It lies on the hexagonal site of C. +2 is never the stable charge. Its own record has further notes.", "r²SCAN": 0.01}, {"member": "N_C–O_C", "note": "It lies on the hexagonal site of C and the hexagonal site of C. Its own record has further notes.", "r²SCAN": 0.01}, {"member": "O_C–O_C", "note": "It lies on the hexagonal site of C and the hexagonal site of C. +3 is never the stable charge. Its own record has further notes."}, {"member": "O_C–P_C", "note": "It lies on the hexagonal site of C and the quasi-cubic site of C. +2 is never the stable charge. Its own record has further notes.", "r²SCAN": 0.07}, {"member": "O_C–P_Si", "note": "It lies on the hexagonal site of C and the quasi-cubic site of Si. Its own record has further notes.", "DD-r²SCAN": 0.04, "HISS": 0.03}, {"member": "O_C–S_C", "note": "It lies on the quasi-cubic site of C and the quasi-cubic site of C. +3 is never the stable charge. Its own record has further notes.", "DD-r²SCAN": 0.04, "HISS": 0.03}, {"member": "As_Si–O_C", "note": "It lies on the hexagonal site of C and the quasi-cubic site of Si. Its own record has further notes.", "HISS": 0.09}]}]}